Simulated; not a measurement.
{"formula": "Dy2O3", "space_group": "Ia-3", "property": "core-level binding energy in X-ray photoemission", "of": {"line": "O 1s"}, "method": {"name": "HSE06 without the valence electrons' spin–orbit coupling, with a core electron taken out of one atom in a supercell of 40 atoms, and the valence electrons relaxed (ΔSCF)", "program": "our DFT code", "known_error": "In our tests without moments, this calculation in HSE06 missed 25 measured lines of B to Ti by 0.45 eV on average, mostly on the low side."}, "notes": ["The hole leaves the supercell charged. Our DFT code adds 0.65 eV for its periodic images, with the electrons' permittivity of 3.8 that it gives in r²SCAN.", "Counted from the valence band's top, an energy tells as much of that top as of the atom's charge, and a spectrum that is counted from the Fermi level would lie higher.", "The 4f electrons of Dy are held in the core, so the line is counted from a valence band's top that leaves out their levels, though those may be the real crystal's highest filled ones.", "The energies are the calculation's own, with no measured line to set their scale. In the supercell, our DFT code's search for a lower state of the electrons was off. Satellites, vibrations and surfaces are left out.", "The remaining notes are on the crystal's structure and ground state.", "Dy is calculated as trivalent, with its 4f electrons held in the core, so their moment and levels are left out. Its PAW file is pslibrary's, regenerated with an added f projector that was set by agreement with VASP.", "The gap in r²SCAN is usually too narrow, but the 4f levels that are left out, above all Pr's and Tb's, can really lie inside a wide gap, and make the real one narrower still."], "caution": "The crystal's structure or ground state is in some doubt; see the notes after the results.", "structure": {"cell": {"a": 10.598}, "sites": [["Dy", "8a", 0, 0, 0], ["Dy", "24d", 0.2825, 0, 0.25], ["O", "48e", 0.0986, 0.141, 0.6295]], "relaxed_in": "r²SCAN", "starting_structure": "a calculated one from the Materials Project"}, "values": {"binding_energy_from_the_valence_band_top_eV": 525.99, "counted_from": "the valence band's top"}, "ground_state": {"method": "r²SCAN", "program": "our DFT code", "energy_above_hull_meV_per_atom": 0, "magnetic_order_without_4f_moments": "none"}, "notes_on_the_results": {"notes": ["The same calculation in plain r²SCAN gives 527.42 eV. Part of that difference is the core's own, and alike in all of the element's crystals.", "The remaining notes are on the crystal's structure and ground state.", "Only estimates put some other structures of this formula higher, so one may still be lower. They rest partly on a stored DFT result in VASP's r²SCAN+rVV10, shifted by a fit to the scale of our DFT code's r²SCAN, and partly on a structure that a learned potential relaxed, and DFT didn't."]}, "run_times": {"this_property": ["Our DFT code, HSE06 single point (40 atoms, 2×2×2 k-mesh): 96 s on 16 vCPUs (AMD EPYC).", "Our DFT code, r²SCAN DFPT permittivity and Born charges with their ground state (40 atoms, 3×3×3 k-mesh): 91 s on 16 vCPUs (AMD EPYC).", "pydefect, image-charge correction: 1 s on 4 vCPUs (Intel Xeon).", "Our DFT code, HSE06 ΔSCF core-level binding energy from a ground state and a spin-polarised core-hole run (40 atoms, 2×2×2 k-mesh): 16 min on 16 vCPUs (AMD EPYC).", "Our DFT code, r²SCAN single point (40 atoms, 2×2×2 k-mesh): 10 s on 4 vCPUs (AMD EPYC).", "Our DFT code, r²SCAN ΔSCF core-level binding energy from a ground state and a spin-polarised core-hole run (40 atoms, 2×2×2 k-mesh): 31 s on 16 vCPUs (AMD EPYC).", "Together these used 5.1 vCPU-hours."]}}